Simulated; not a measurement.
{"formula": "C4H10AuO2PSe2", "space_group": "Iba2", "property": "electric field gradients and quadrupole couplings", "method": {"name": "r²SCAN+rVV10", "program": "dft", "known_error": "These runs use's own PAW data, which differ from the ground state's."}, "notes": ["The gradients are for atoms at rest. Vzz is the tensor's principal value of largest size. A coupling is the size of eQVzz/h, for the isotope's tabulated quadrupole moment Q (Stone, IAEA, INDC(NDS)-0833, 2021). A site's number counts its element's sites in the structure's order.", "Spin–orbit coupling is left out, which can move the gradients at and beside Au. In our tests it moved some heavy elements' by next to nothing, and Bi's in Bi₂Se₃ by over half.", "Our tests had no ²H. Where water or a CH₃, NH₃ or NH₄ group turns, a measured coupling is an average, and can be far smaller.", "The remaining notes are on the crystal's structure and ground state.", "In our tests on compounds of Rh, Ir, Pd, Pt or Au with oxygen or a halogen, the gap in r²SCAN+rVV10 was typically 30 to 50% narrower than HSE06's, which may itself be too wide.", "With spin–orbit coupling a gap in r²SCAN+rVV10 is usually too narrow, so it needn't be nearer the real one than the gap without."], "caution": "Some of these results are doubtful; see the notes after them.", "values": {"sites": {"Au1": {"Vzz_1e21_V_per_m2": -38.0, "asymmetry": 0.79, "Vzz_axis": "towards a neighbouring Se", "isotope": "197Au", "quadrupole_coupling_size_MHz": 502, "highest_NQR_line_MHz": 276}, "Au2": {"Vzz_1e21_V_per_m2": -36.3, "asymmetry": 0.38, "Vzz_axis": "towards a neighbouring Se", "isotope": "197Au", "quadrupole_coupling_size_MHz": 479, "highest_NQR_line_MHz": 245}, "H1": {"Vzz_1e21_V_per_m2": 2.55, "asymmetry": 0.08, "isotope": "2H", "quadrupole_coupling_size_MHz": 0.177, "highest_NQR_line_MHz": 0.136}, "H2": {"Vzz_1e21_V_per_m2": 2.56, "asymmetry": 0.09, "isotope": "2H", "quadrupole_coupling_size_MHz": 0.177, "highest_NQR_line_MHz": 0.136}, "H3": {"Vzz_1e21_V_per_m2": 2.48, "asymmetry": 0.1, "isotope": "2H", "quadrupole_coupling_size_MHz": 0.171, "highest_NQR_line_MHz": 0.133}, "H4": {"Vzz_1e21_V_per_m2": 2.7, "asymmetry": 0.04, "isotope": "2H", "quadrupole_coupling_size_MHz": 0.186, "highest_NQR_line_MHz": 0.141}, "H5": {"Vzz_1e21_V_per_m2": 2.56, "asymmetry": 0.09, "isotope": "2H", "quadrupole_coupling_size_MHz": 0.177, "highest_NQR_line_MHz": 0.137}, "H6": {"Vzz_1e21_V_per_m2": 2.7, "asymmetry": 0.04, "isotope": "2H", "quadrupole_coupling_size_MHz": 0.187, "highest_NQR_line_MHz": 0.142}, "H7": {"Vzz_1e21_V_per_m2": 2.71, "asymmetry": 0.03, "isotope": "2H", "quadrupole_coupling_size_MHz": 0.187, "highest_NQR_line_MHz": 0.142}, "H8": {"Vzz_1e21_V_per_m2": 2.68, "asymmetry": 0.03, "isotope": "2H", "quadrupole_coupling_size_MHz": 0.185, "highest_NQR_line_MHz": 0.14}, "H9": {"Vzz_1e21_V_per_m2": 2.7, "asymmetry": 0.03, "isotope": "2H", "quadrupole_coupling_size_MHz": 0.186, "highest_NQR_line_MHz": 0.141}, "H10": {"Vzz_1e21_V_per_m2": 2.66, "asymmetry": 0.03, "isotope": "2H", "quadrupole_coupling_size_MHz": 0.184, "highest_NQR_line_MHz": 0.139}, "C1": {"Vzz_1e21_V_per_m2": 5.69, "asymmetry": 0.09}, "C2": {"Vzz_1e21_V_per_m2": 5.52, "asymmetry": 0.1}, "C3": {"Vzz_1e21_V_per_m2": 0.83, "asymmetry": 0.03}, "C4": {"Vzz_1e21_V_per_m2": 0.79, "asymmetry": 0.14}, "P": {"Vzz_1e21_V_per_m2": -2.15, "asymmetry": 0.81}, "O1": {"Vzz_1e21_V_per_m2": 14.7, "asymmetry": 0.7, "isotope": "17O", "quadrupole_coupling_size_MHz": 9.11, "highest_NQR_line_MHz": 2.53}, "O2": {"Vzz_1e21_V_per_m2": 14.6, "asymmetry": 0.78, "isotope": "17O", "quadrupole_coupling_size_MHz": 9.01, "highest_NQR_line_MHz": 2.47}, "Se1": {"Vzz_1e21_V_per_m2": 41.2, "asymmetry": 0.74}, "Se2": {"Vzz_1e21_V_per_m2": 40.5, "asymmetry": 0.96}}}, "structure": {"cell": {"a": 8.687, "b": 18.321, "c": 11.77}, "sites": [["Au", "4a", 0, 0, -0.0004], ["Au", "4a", 0, 0, 0.2485], ["H", "8c", -0.0048, 0.3895, 0.2913], ["H", "8c", 0.0019, 0.2186, 0.5831], ["H", "8c", 0.0122, 0.1508, 0.9753], ["H", "8c", 0.0638, 0.274, 0.3986], ["H", "8c", 0.0585, 0.4481, 0.1799], ["H", "8c", 0.1127, 0.3103, 0.9475], ["H", "8c", 0.1115, 0.2428, 0.8388], ["H", "8c", 0.1847, 0.2942, 0.219], ["H", "8c", 0.2528, 0.3592, 0.1186], ["H", "8c", 0.224, 0.1241, 0.7655], ["C", "8c", 0.047, 0.3913, 0.2069], ["C", "8c", 0.06, 0.2024, 0.0065], ["C", "8c", 0.056, 0.2609, 0.917], ["C", "8c", 0.1991, 0.3524, 0.2018], ["P", "8c", 0.2266, 0.3799, 0.6049], ["O", "8c", 0.0562, 0.3538, 0.6283], ["O", "8c", 0.2204, 0.1907, 0.0376], ["Se", "8c", 0.1494, 0.1116, 0.2657], ["Se", "8c", 0.2237, 0.4752, 0.4935]], "relaxed_in": "r²SCAN+rVV10", "starting_structure": "a measured one from the Crystallography Open Database"}, "ground_state": {"method": "r²SCAN+rVV10", "program": "dft", "energy_above_hull_meV_per_atom": 108, "magnetic_order": "none"}, "notes_on_the_results": {"notes": ["By Löwdin's projections in the DFT code, Au1's d orbitals hold 9.72 electrons, and dxy + dx²−y² − (dxz + dyz)/2 − dz² is +0.19, with z along the axis of Vzz; Au2's d orbitals hold 9.73 electrons, and dxy + dx²−y² − (dxz + dyz)/2 − dz² is +0.20, with z along the axis of Vzz. These counts move charge from anions to cations, so they compare only between sites with like neighbours, and to about 0.03 electron. A positive imbalance makes Vzz more positive, but uneven p orbitals, which aren't counted, often outweigh it.", "The gradient at Au1 and Au2 is less sure than the known error says. Those of linear gold(I) were 11 to 38% too small, and those of square-planar gold(III) up to 1.9 mm/s off, most of all where the measured one is near zero.", "Where the asymmetry is near 1, Vzz's sign and axis say little.", "The remaining notes are on the crystal's structure and ground state.", "Its volume ends 7% smaller than in the measured structure from which it began. The calculation leaves out thermal and zero-point expansion.", "The ground state's band edges weren't searched for again with spin–orbit coupling, so its gap with that may be too wide."]}, "run_times": {"this_property": ["r²SCAN+rVV10 single point with electric field gradients (80 atoms, 48 k-points): 4.3 min on 4 vCPUs (Intel Xeon).", "r²SCAN+rVV10 single point (80 atoms, 48 k-points): 86 s on 16 vCPUs (AMD EPYC).", "Together these used 40 vCPU-minutes."]}}